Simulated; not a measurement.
{"formula": "SrYAgSe2S", "space_group": "Cmcm", "property": "lattice thermal conductivity", "of": {"temperature_K": 300}, "method": {"name": "the phonons' Boltzmann equation with three-phonon, four-phonon and isotope scattering, and wave-like tunnelling between branches, on forces from r²SCAN", "program": "The DFT code, phono3py 4.13 and FourPhonon 1.3, with our own scripts for the force constants", "known_error": "In our test of r²SCAN near 300 K on 44 crystals that are bonded in three dimensions, it lay typically 13% above single crystals' measured values and 50% above polycrystals', and one in ten was off by a factor of 2."}, "notes": ["Se and S are ordered here on sites with like surroundings, over which a real sample may mix them at random. The conductivity is the ordered model's. Scattering by disorder is left out, so the disordered alloy's may be several times lower, above all where it mixes unlike masses.", "The conductivity is a mean over directions, for the perfect lattice as it is at 0 K, whether or not that survives to this temperature.", "The force constants were fitted to the forces in 118 randomly displaced supercells, with Born charges found by perturbation theory with r²SCAN.", "The strongest bonds set the cubic forces' share, which says little of a loosely held atom.", "The carriers' medians are weighted by the heat that each mode carries, and that of the free path needn't be the product of the other two. These medians follow whichever modes still carry the heat, so more scattering can raise them.", "The carriers' speed along a direction is only its part that way, and the figures that name no direction are of the mean.", "Branches are counted from the lowest at each wavevector.", "The phonons' mesh has 750 wavevectors, and a listed mode's share of the heat is that of all its equivalent wavevectors together. The modes nearest Γ also stand for the longer waves that the mesh misses, so their shares, and those of the lowest frequencies, depend on the mesh.", "Tunnelling between branches is in the conductivity, and is left out of the shares of the heat and of the medians.", "Wavevectors q are in the reciprocal axes of the conventional cell.", "The remaining notes are on the crystal's structure and ground state.", "r²SCAN puts Cu's and Ag's filled d levels too high, so such a compound's gap is typically 0.6 to 1.1 eV too narrow, and can close."], "structure": {"cell": {"a": 4.161, "b": 13.646, "c": 10.41}, "sites": [["Ag", "4c", 0, 0.4753, 0.25], ["Sr", "4c", 0, 0.7426, 0.25], ["Y", "4a", 0, 0, 0], ["Se", "8f", 0, 0.3572, 0.0538], ["S", "4c", 0, 0.0826, 0.25]], "relaxed_in": "r²SCAN", "starting_structure": "a calculated one from the Open Quantum Materials Database"}, "values": {"conductivity_W_per_m_K": 1.6, "conductivity_by_axis_W_per_m_K": {"a": 2.2, "b": 1.1, "c": 1.4}, "isotopically_pure_conductivity_W_per_m_K": 1.6, "conductivity_in_100_nm_grains_W_per_m_K": 1.2, "conductivity_by_axis_within_one_100_nm_grain_W_per_m_K": {"a": 1.8, "b": 0.72, "c": 1.1}, "frequency_below_which_heat_is_carried_in_100_nm_grains_cm-1": {"50%": 51, "90%": 145}, "percent_of_heat_by_the_lowest_three_branches_in_100_nm_grains": 53, "lattice_thermal_diffusivity_mm2_per_s": 0.98, "isochoric_heat_capacity_MJ_per_m3_K": 1.61, "heat_carriers": {"median_free_path_nm": 15, "median_speed_km_per_s": 2.0, "median_lifetime_ps": 7.7, "percent_of_heat_capacity_that_carries_half_the_heat": 1.1}, "heat_carriers_along_the_best_direction": {"median_speed_km_per_s": 1.6, "median_lifetime_ps": 5.6, "percent_of_heat_capacity_that_carries_half_the_heat": 1.1}, "heat_carriers_along_the_worst_direction": {"median_speed_km_per_s": 1.6, "median_lifetime_ps": 17, "percent_of_heat_capacity_that_carries_half_the_heat": 0.16}, "frequency_below_which_heat_is_carried_cm-1": {"50%": 40, "90%": 129}, "percent_of_heat_by_frequency_cm-1": {"0 to 20": 18, "20 to 40": 32, "40 to 60": 19, "60 to 80": 7, "80 to 100": 8, "100 to 120": 5, "120 to 140": 3, "140 to 160": 2, "160 to 180": 2, "over 180": 5}, "percent_of_heat_by_branch": {"1": 18, "2": 22, "3": 24, "4": 4, "5": 4, "6": 1, "7 to 36": 28}, "modes_that_carry_the_most_heat": [{"branch": 2, "at": "q = (1/15, 1/5, 0)", "equivalent_wavevectors": 4, "frequency_cm-1": 17, "speed_km_per_s": 2.3, "lifetime_ps": 110, "percent_of_heat": 4.4}, {"branch": 3, "at": "q = (0, 1/5, 0)", "equivalent_wavevectors": 2, "frequency_cm-1": 19, "speed_km_per_s": 3.9, "lifetime_ps": 71, "percent_of_heat": 4.3}, {"branch": 3, "at": "q = (1/15, 0, 0)", "equivalent_wavevectors": 2, "frequency_cm-1": 24, "speed_km_per_s": 4.3, "lifetime_ps": 46, "percent_of_heat": 3.9}, {"branch": 3, "at": "q = (1/15, 0, 1/5)", "equivalent_wavevectors": 4, "frequency_cm-1": 34, "speed_km_per_s": 3.8, "lifetime_ps": 16, "percent_of_heat": 2.1}, {"branch": 3, "at": "q = (1/15, 1/5, 1/5)", "equivalent_wavevectors": 8, "frequency_cm-1": 38, "speed_km_per_s": 3.6, "lifetime_ps": 9.4, "percent_of_heat": 1.9}, {"branch": 1, "at": "q = (1/15, 1/5, 1/5)", "equivalent_wavevectors": 8, "frequency_cm-1": 21, "speed_km_per_s": 2.1, "lifetime_ps": 26, "percent_of_heat": 1.8}, {"branch": 1, "at": "q = (0, 1/5, 1/5)", "equivalent_wavevectors": 4, "frequency_cm-1": 18, "speed_km_per_s": 2.2, "lifetime_ps": 39, "percent_of_heat": 1.6}, {"branch": 3, "at": "q = (0, 0, 1/5)", "equivalent_wavevectors": 2, "frequency_cm-1": 27, "speed_km_per_s": 3.9, "lifetime_ps": 18, "percent_of_heat": 1.6}], "heat_capacity_weighted_anharmonic_linewidth_percent_of_frequency": 2.8, "cubic_forces_at_classical_thermal_displacements_percent_of_harmonic": 21, "four_phonon_percent_of_heat_carrying_phonons_scattering": 12, "tunnelling_percent_of_conductivity": 8}, "ground_state": {"method": "r²SCAN", "program": "dft", "energy_above_hull_meV_per_atom": 19, "magnetic_order": "none"}, "notes_on_the_results": {"notes": ["The conductivity would be 14% higher without four-phonon scattering, and 1% lower in the relaxation-time approximation.", "Our own correction for the longest sound waves, which phono3py's mesh samples poorly, gives 11% of the conductivity.", "The grains' walls are taken to scatter every phonon. The conductivity in grains includes 0.13 W/(m K) of tunnelling, which was calculated again with the walls' scattering added to the modes' widths. The values by axis within one grain include tunnelling.", "Tunnelling isn't calculated again for the mean values without four-phonon scattering and with one isotope of each element, but is held at 0.13 W/(m K).", "By the fitted force constants, the lowest optical mode at Γ is 55 cm⁻¹, with 35% of its kinetic energy on Se, 29% on Sr, 22% on Y and 13% on Ag; and the lowest mode of the waves that double the cell, at q = (0, 0, 1/2), is 31 cm⁻¹, moving the atoms mostly along b, with 33% of its kinetic energy on Se, 23% on Ag, 22% on Sr and 16% on Y. Under 40 cm⁻¹ the fit can be off by tens of cm⁻¹, and can hide a weak instability. A mode can be low because its atoms are heavy, so these shares needn't show which atom is held most loosely.", "A separate calculation of its harmonic spectrum, by frozen waves, found no imaginary mode at its own wavevectors."]}, "run_times": {"this_property": ["Drawing of randomly displaced supercells: 1 s on 4 vCPUs (AMD EPYC).", "r²SCAN single point, 98 runs: from 12 s (48 atoms, 6 k-points) to 70 s (60 atoms, 24 k-points) on 16 vCPUs (AMD EPYC), summing to 32 min.", "r²SCAN single point, 24 runs: from 28 s (48 atoms, 4 k-points) to 40 s (36 atoms, 8 k-points) on 4 vCPUs (AMD EPYC), summing to 13 min.", "r²SCAN DFPT permittivity and Born charges with their ground state (12 atoms, 81 k-points, further k-points of its own for the field's response): 47 s on 16 vCPUs (AMD EPYC).", "phono3py and FourPhonon, phonon Boltzmann transport with three-phonon scattering and randomly sampled four-phonon processes, after a fit of force constants to given forces (12 atoms, 750 three-phonon q-points): 3.5 min on 16 vCPUs (AMD EPYC).", "Together these used 11 vCPU-hours."]}}